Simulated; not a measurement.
{"formula": "RbTl2MnCl6", "space_group": "P2_1/c", "property": "magnetic ground state among collinear orders", "method": {"name": "r²SCAN+U+rVV10 (U = 1.7 eV on Mn)", "program": "dft", "known_error": "On oxides and halides with a U in our tests, it told rightly whether a magnet has a net moment or is an antiferromagnet in 158 of 184, missed measured ordered moments by 0.3 μB on average, and gave an order to 10 of 11 that really have none. Its competing phases and elements may have used any of our builds. Put on one zero, their energies agreed within 0.13 meV per atom in nine of ten, but about one magnetic run in fifty ended in another state."}, "notes": ["The moments are spins alone, and a site's is that within a sphere whose radius is about 0.4 of its atom's shortest bond.", "A label such as Cl1 counts that element's sites, in the structure's order.", "The values with spin–orbit coupling rest on a further run, with no atom moved and the spins started along c. All the others leave it out.", "In our tests on five chlorides and bromides, the gap in r²SCAN with a U was up to 1.5 eV too narrow."], "caution": "Some of these results are doubtful; see the notes after them.", "structure": {"cell": {"a": 7.089, "b": 8.201, "c": 11.439, "beta": 120.18}, "sites": [["Rb", "2a", 0, 0, 0], ["Tl", "4e", 0.1945, 0.0691, 0.7362], ["Mn", "2d", 0.5, 0, 0.5], ["Cl", "4e", 0.1612, 0.1572, 0.4678], ["Cl", "4e", 0.2891, 0.7366, 0.9122], ["Cl", "4e", 0.4235, 0.0792, 0.2851]], "relaxed_in": "r²SCAN+U+rVV10 (U = 1.7 eV on Mn)", "starting_structure": "a calculated one from the Alexandria database"}, "values": {"magnetic_order": "ferromagnetic", "kind_of_order_is_decided_in_this_method": false, "net_moment_μB_per_formula_unit": 4.0, "magnetisation_T": 0.16, "site_moments_μB": {"Mn": 3.83, "Cl1": 0.04, "Cl2": -0.05, "Cl3": -0.05}, "with_spin_orbit": {"sizes_of_spin_moments_μB": {"Mn": 3.83}, "net_spin_moment_μB_per_formula_unit": 4.0}, "without_it_on_the_same_k_points": {"sizes_of_spin_moments_μB": {"Mn": 3.83}, "net_spin_moment_μB_per_formula_unit": 4.0}, "list_of_orders": [{"order": "parallel spins", "energy_meV_per_magnetic_atom": 0}, {"order": "spins opposed in none of the Mn–Mn pairs at 7.04 Å and all at 7.09 Å", "energy_meV_per_magnetic_atom": 0.4}, {"order": "spins opposed in all of the Mn–Mn pairs at 7.04 Å and all at 7.09 Å", "energy_meV_per_magnetic_atom": 2.3}, {"order": "spins opposed in half of the Mn–Mn pairs at 7.04 Å and none at 7.09 Å", "energy_meV_per_magnetic_atom": 2.8}]}, "ground_state": {"method": "r²SCAN+U+rVV10", "program": "dft", "energy_above_hull_meV_per_atom": 88}, "notes_on_the_results": {"notes": ["By their coarse meshes of k-points, the list's energies can be several meV off.", "The magnetic order is undecided, since the lowest states are too close to rank with confidence. One of them has opposed spins and no net moment, and the values are for another.", "This is the lowest state found from 11 collinear starts. The list's distances and energies, per Mn, are from rougher runs with fewer k-points, on the structure relaxed from parallel spins. With the full k-points, and relaxed only where that promised a gain, the best other state lies 0.4 meV per Mn higher. The gap depends on the order: in r²SCAN+U+rVV10 and on the same k-points, another state, with opposed spins and no net moment, has a gap that is 0.07 eV wider. The list leaves out further states, from +2.8 up.", "The electrons with a U may settle in several states, and this is the lowest that a search found in this cell."]}}